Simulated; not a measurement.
{"formula": "Y3Al5O12", "space_group": "Ia-3d", "property": "the optical frequencies, with the atoms that move in each", "method": {"name": "lattice dynamics at Γ, starting from the crystal as relaxed in PBE0", "program": "our DFT code", "run_in": "PBE0", "as_run": ["Our DFT code calculated the vibrations at Γ by perturbation theory in PBE0, for the relaxed crystal. The force constants come from a coarser k-mesh than usual, and are corrected by the change that r²SCAN shows between the two."], "in_general": "The harmonic frequencies at the zone centre of the primitive cell are calculated in the ground state's own method and magnetic order, for a metal or an insulator. They leave out the longitudinal shift, anharmonicity and the rest of the zone, so they can't show that a crystal is stable. Against 15 or more crystals' measurements, r²SCAN's and HSE06's highest frequency was typically 2 or 3% off, more if soft. Our DFT code gives the force constants, or VASP the forces on displaced atoms, from which our own scripts take them. The scripts impose the crystal's symmetry and the acoustic sum rule, and find the modes."}, "notes": ["Our DFT code calculated the vibrations at Γ by perturbation theory in PBE0, for the relaxed crystal. The force constants come from a coarser k-mesh than usual, and are corrected by the change that r²SCAN shows between the two."], "structure": {"cell": {"a": 11.994}, "sites": [["Y", "24c", 0.125, 0, 0.25], ["Al", "16a", 0, 0, 0], ["Al", "24d", 0.375, 0, 0.25], ["O", "96h", 0.0304, 0.0504, 0.6491]], "relaxed_in": "PBE0", "starting_structure": "a measured one from the Crystallography Open Database"}, "values": {"lowest_optical_vibration_at_Γ_in_cm⁻¹": 119, "highest_vibration_at_Γ_without_the_longitudinal_shift_in_cm⁻¹": 871}, "notes_on_the_results": {"notes": ["Optical vibrations at Γ in cm⁻¹, each with the element that has the largest share of its kinetic energy: 119 (×3, 83% Y), 131 (×3, 90% Y), 138 (×3, 93% Y), 140 (×3, 94% Y), 145 (×3, 92% Y), 159 (×3, 60% Y), 161 (×2, 68% Y), 167 (49% Y), 175 (77% Y), 177 (×3, 36% Y), 186 (×3, 72% Y), 213 (×3, 70% Y), 215 (×3, 38% O), 217 (×2, 63% Y), 218 (×3, 42% Y), 221 (×3, 45% Al), 239 (×3, 47% O), 258 (×2, 40% Al), 259 (×3, 61% O), 259 (×3, 47% Y), 260 (59% O), 279 (×3, 64% Al), 282 (×3, 51% O), 287 (×3, 64% O), 291 (×3, 81% O), 300 (×3, 90% O), 308 (×3, 71% O), 309 (×2, 100% O), 318 (55% O), 327 (×3, 48% Al), 331 (86% O), 331 (×3, 56% O), 335 (×2, 75% O), 337 (×2, 54% Al), 352 (×3, 64% O), 365 (×3, 86% O), 366 (×2, 88% O), 366 (100% O), 370 (×3, 55% O), 371 (×3, 65% O), 376 (×3, 76% O), 387 (×3, 93% O), 387 (×3, 76% O), 391 (85% O), 394 (×3, 61% O), 399 (×2, 82% O), 401 (52% Al), 406 (×3, 93% O), 412 (×3, 79% O), 428 (64% O), 432 (×3, 63% O), 432 (×3, 55% O), 433 (×2, 64% O), 438 (×3, 70% O), 443 (64% O), 445 (×2, 51% O), 450 (×3, 92% O), 453 (×3, 74% Al), 469 (81% Al), 471 (×3, 65% Al), 471 (×3, 73% O), 473 (×3, 93% O), 513 (×3, 53% Al), 514 (×3, 90% O), 518 (68% O), 523 (×2, 89% O), 526 (×2, 83% O), 538 (×2, 83% O), 538 (×3, 93% O), 546 (×3, 96% O), 563 (100% O), 567 (×3, 65% O), 573 (×3, 73% O), 581 (×3, 73% O), 602 (×3, 82% O), 617 (×2, 77% O), 647 (74% O), 683 (×3, 65% O), 696 (×3, 66% O), 697 (×3, 65% O), 702 (×3, 72% O), 717 (×2, 100% O), 724 (×3, 59% O), 727 (×3, 65% O), 733 (×3, 92% O), 756 (×3, 69% O), 757 (×2, 57% O), 761 (×2, 54% O), 762 (×2, 85% O), 762 (99% O), 787 (×3, 83% O), 788 (100% O), 791 (×3, 65% O), 797 (×3, 79% O), 850 (68% O), 865 (×3, 67% O), 871 (58% O). In a polar crystal these are the transverse frequencies.", "Each element's frequency in cm⁻¹, if one of its atoms moved in every primitive cell, all in step, with the other atoms held, as a root mean square over sites and directions: Y 217, Al 493 and O 519. The root mean square of all the frequencies at Γ, with the three acoustic ones as zero, is 479 cm⁻¹."]}, "run_times": {"this_calculation": ["Our DFT code, PBE0 DFPT Γ-point phonons with their ground state (80 atoms, 2×2×2 k-mesh): 2.6 h on 32 vCPUs (Intel Xeon).", "Our DFT code, r²SCAN DFPT Γ-point phonons with their ground state, 2 runs (80 atoms): 1.7 min (2×2×2 k-mesh) and 2.1 min (3×3×3 k-mesh) on 16 vCPUs.", "Together these used 83 vCPU-hours."]}}